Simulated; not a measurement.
{"formula": "BiMg2VO6", "space_group": "Cmcm", "property": "spin–orbit splittings at the band edges", "method": {"name": "r²SCAN with spin–orbit coupling", "program": "dft", "known_error": "In our tests on 11 semiconductors with no atom heavier than tellurium, r²SCAN's split-off energies were typically 5% under the measured ones (in Carrier and Wei, arXiv:cond-mat/0403409), while its gaps are usually too narrow, and its spin splittings have had only one test against measurement (Sakano et al., arXiv:1205.3005)."}, "notes": ["The bands, and so the gap, were made self-consistent with spin–orbit coupling, with no atom moved.", "The crystal has an inversion, which with time reversal keeps every level twofold, so no band's spins are split.", "Coordinates of k are in the reciprocal axes of the conventional cell.", "The remaining notes are on the crystal's structure and ground state.", "With spin–orbit coupling a gap in r²SCAN is usually too narrow, so it needn't be nearer the real one than the gap without."], "values": {"r²SCAN_gap_without_the_coupling_eV": 3.73, "r²SCAN_gap_with_the_coupling_eV": 3.42, "valence_top_at": "zone-boundary point k = (0, 1, 0)", "conduction_bottom_at": "near k = (0.55, 0.01, 0)", "valence_spin_splitting_meV": 0, "valence_spin_splitting_coefficient_α_eV_Å": 0, "conduction_spin_splitting_meV": 0, "conduction_spin_splitting_coefficient_α_eV_Å": 0}, "structure": {"cell": {"a": 7.909, "b": 12.311, "c": 5.447}, "sites": [["Bi", "4c", 0, 0.0921, 0.25], ["Mg", "8g", 0.1918, 0.4114, 0.25], ["V", "4c", 0, 0.698, 0.25], ["O", "8e", 0.1692, 0, 0], ["O", "8f", 0, 0.3838, 0.0084], ["O", "8g", 0.1744, 0.7761, 0.25]], "relaxed_in": "r²SCAN", "starting_structure": "a calculated one from the Materials Project"}, "ground_state": {"method": "r²SCAN", "program": "dft", "energy_above_hull_meV_per_atom": 6, "magnetic_order": "none"}, "notes_on_the_results": {"notes": ["Without the coupling, neither edge is a threefold level that lies clear of the other bands, so no split-off energy is given.", "The remaining notes are on the crystal's structure and ground state.", "Without spin–orbit coupling, a wide gap in r²SCAN of an oxide of Bi is typically within about 10% of the measured edge of absorption."]}, "run_times": {"this_property": ["r²SCAN+SOC single point with band energies (20 atoms, 48 k-points, with a search for the band edges over many further k-points): 4.2 min on 16 vCPUs (Intel Xeon)."]}}